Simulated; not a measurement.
{"material": "P4/nmm InBi(001) on I4₁/amd LuVO₄(110)", "family": "metals on semiconductors and insulators", "design": {"substrate": "LuVO4", "film": "InBi", "fit": 1}, "method": "One abrupt interface between two stoichiometric slabs in vacuum, at 0 K, with the film strained to the substrate. Indices are on the axes of each space group's standard setting. Each crystal was relaxed beforehand in r²SCAN+rVV10 in VASP. The learned potential PET-MAD ranked its faces and endings, and with D3 chose the arrangement, and but for magnetic metals and some other magnets set the film's thinning and inner displacements and each slab's far face, which DFT holds as they are. r²SCAN+rVV10 in our DFT code (PAW, 480 eV, dipole correction) relaxed up to 6 Å on each side of the interface, and the same atoms of each slab alone, for up to three pairs of endings. The values are those of the pair with the highest work of separation less the cost of its two cuts, which is the potential's less what the bare slabs gain in DFT. Band edges are those of the unstrained bulk crystals in HSE06, plus any spin–orbit shift from r²SCAN in VASP, lined up by the atoms' potentials in each slab's middle, and followed to the interface along any field there.", "check_against_measurements": {"summary": "The barriers were compared with published measurements on 249 pairs, whatever face was measured and with a pair's two barriers related by its measured gap, and were 0.45 eV off for electrons and 0.53 for holes (root mean square), with the largest misses on wide gaps. Their differences between two substrates under one metal beat predicting none, though for electrons only narrowly without the gaps of over 5 eV, but those between two metals on one substrate didn't: they were 0.44 eV off against 0.38, though 70% of those measured at 0.2 eV or more had the right sign. The works were compared with those of 62 pairs, mostly from liquid drops on ceramics or glass and then raised by 28% (the median by which the solid metals' calculated surface energies exceed their liquids' measured surface tensions), and were 0.76 J/m² too high on average, most of all on nitrides, SiC and diamond, and their differences were worse than predicting none (1.04 against 0.54 J/m²). The dipole is unchecked. Where two metals' barriers were calculated to differ by 0.65 eV or more, the measured difference was typically a third of that, so a ranking of metals is the calculation's, and may not hold in real contacts. The 25 electron barriers that were calculated at 0.6 eV or less, with 1.5 eV or more for holes, were 0.5 eV too low on average. About a fifth of the library was added after this comparison: most of its magnets, ordered alloys and semimetals, every crystal of over 24 atoms, and those with Pr, Nd or a noble gas. Eleven electron barriers with those metals, seven of them Cr's, were then 0.77 eV off, or 0.43 without Cr on BN, which was 2.2 eV too low. Three more were stopped unfinished.", "properties": {"electron barrier": {"bar": "missed, with an error in a change of substrate of 0.63 eV, against a bar of 0.40 and 1.31 for predicting no change", "least_change_taken_as_resolved": "0.65 eV"}, "hole barrier": {"bar": "missed, with an error in a change of substrate of 0.80 eV, against a bar of 0.40 and 1.71 for predicting no change", "least_change_taken_as_resolved": "0.8 eV"}}, "failed": {"a barrier's change between two metals on one substrate": "an error of 0.44 eV, against a bar of 0.40 and 0.38 for predicting no change", "work of separation": "an error in a change of 1.04 J/m², against a bar of 0.45 and 0.54 for predicting no change"}}, "known_limit": "Against measurements of liquid metals on crystals with a gap, this method's works of separation did worse than predicting no change. They are those of ideal, clean faces, and can be many times the measured ones, above all on diamond, SiC and nitrides. Where our DFT code holds a lanthanide's 4f shell in the core, it uses pslibrary's PAW files with an added f projector. That projector was set by agreement with VASP, so a repeat in VASP isn't wholly independent.", "warnings": ["The 4f electrons of Lu are held in the core, as for a trivalent atom, by pslibrary's PAW files with an added f projector that was set by agreement with VASP.", "Nothing tests whether the two crystals would react, or whether this interface could be grown. Other faces, endings or oxygen contents can give very different values."], "caution": "Some of these results are doubtful; see the notes after them.", "substrate": {"formula": "LuVO4", "space_group": "I4_1/amd", "lattice_lengths_A": [6.945, 6.945, 6.195], "face": "(110)", "cells_in_the_ending": 1, "outer_planes_before_relaxing": "O₂, LuV at 0.9 Å, O₂ at 1.9 Å, O₂ at 2.5 Å", "hse06_gap_eV": 4.42, "r2scan_rvv10_gap_without_spin_orbit_coupling_eV": 3.26, "spin_orbit_coupling_included": true, "bare_ionisation_energy_eV": 8.89, "bare_electron_affinity_eV": 4.47}, "film": {"formula": "InBi", "space_group": "P4/nmm", "lattice_lengths_A": [4.867, 4.867, 5.165], "face": "(001)", "cells_in_the_ending": 1, "outer_planes_before_relaxing": "Bi, In₂ at 1.9 Å", "note": "The lattice lengths are the unstrained crystal's, and the bare levels the strained film's.", "bare_work_function_eV": 4.35}, "fit": "4 cells of InBi(001) on 3 of LuVO₄(110), with [010] along [1-10], in 91.3 Å² and 192 atoms; the film is strained by +0.9% and −4.5% in the plane and +3.6% along its normal", "values": {"electron_barrier_eV": 0.5, "hole_barrier_eV": 3.92, "work_of_separation_J_per_m2": 0.31, "shortest_distance_across_A": 2.9, "interface_dipole_eV": -0.62}, "standard_errors": {"electron_barrier_eV": 0.2, "hole_barrier_eV": 0.2, "interface_dipole_eV": 0.2}, "definitions": {"electron_barrier_eV": "The substrate's conduction edge less the Fermi level.", "hole_barrier_eV": "The Fermi level less the substrate's valence edge.", "work_of_separation_J_per_m2": "The energy to part the interface into two relaxed slabs, with the film still strained.", "shortest_distance_across_A": "The shortest distance between an atom of the substrate and one of the film.", "interface_dipole_eV": "How far joining raises the film's levels against the substrate's, from where a common vacuum level puts them.", "standard_errors": "Rough allowances for tied endings, a field in a slab, charge in r²SCAN's bands or a semimetal's gap on the k-mesh. They aren't statistical, and leave out the method's own error."}, "search": ["the learned potential PET-MAD, with D3's dispersion, relaxed 32 placings, and has a work of separation of 0.34 J/m² for this one", "LuVO₄ ends, before relaxing and in one cell of its face, in O₂, LuV at 0.9 Å, O₂ at 1.9 Å, O₂ at 2.5 Å", "InBi ends, before relaxing and in one cell of its face, in Bi, In₂ at 1.9 Å"], "other_endings": [], "bonding": "shortest distance across 2.90 Å (Bi–O, the film's atom first); contacts within 1.17 times their covalent radii and 0.7 Å of both atoms' shortest: none", "structure": {"cell_A": [[-8.308, 5.24, 0.0], [-0.803, -10.479, 0.0], [0.0, 0.0, 50.4]], "symbols": "O O Lu V O O O O Lu V O O O O Lu V O O O O Lu V O O O O Lu V O O O O Lu V O O O O Lu V O O O O Lu V O O O O Lu V O O O O Lu V O O O O Lu V O O O O Lu V O O O O Lu V O O O O Lu V O O O O Lu V O O O O Lu V O O O O Lu V O O O O Lu V O O O O Lu V O O O O Lu V O O O O Lu V O O O O Lu V O O O O Lu V O O O O Lu V O O Bi In In Bi Bi In In Bi Bi In In Bi Bi In In Bi Bi In In Bi Bi In In Bi Bi In In Bi Bi In In Bi Bi In In Bi Bi In In Bi Bi In In Bi Bi In In Bi", "substrate_atoms": 144, "positions_from_the_learned_potential_A": [[-7.12, 1.16, 7.36], [-4.49, -1.16, 7.36], [-0.4, -5.24, 8.47], [-4.55, -2.62, 8.22], [-8.48, 2.28, 9.18], [-3.14, -2.27, 9.19], [-1.92, -4.82, 9.93], [-1.38, -0.41, 9.94], [-1.65, -2.62, 10.79], [-3.3, -5.24, 10.85], [-3.5, -3.84, 11.77], [-8.1, 3.83, 11.76], [-2.7, -1.41, 12.39], [-0.6, -3.83, 12.38], [-4.56, -2.62, 13.31], [-0.4, -5.24, 13.31], [-4.27, -0.43, 14.24], [-7.34, 0.43, 14.24], [-0.28, -2.19, 14.84], [-3.02, -3.05, 14.84], [-3.3, -5.24, 15.77], [-1.65, -2.62, 15.77], [-1.85, -1.2, 16.7], [-1.45, -4.04, 16.7], [-6.86, 1.2, 17.3], [-4.75, -1.2, 17.3], [-8.71, 0.0, 18.23], [-4.56, -2.62, 18.23], [-8.42, 2.19, 19.15], [-3.19, -2.19, 19.15], [-1.94, -4.81, 19.76], [-1.37, -0.43, 19.76], [-1.65, -2.62, 20.68], [-3.3, -5.24, 20.68], [-3.5, -3.83, 21.63], [-8.11, 3.83, 21.63], [-2.7, -1.41, 22.26], [-0.6, -3.83, 22.26], [-4.56, -2.62, 23.18], [-8.7, -0.0, 23.17], [-4.29, -0.42, 24.08], [-7.32, 0.42, 24.1], [-0.24, -2.27, 24.83], [-3.06, -2.96, 24.81], [-3.31, -5.25, 25.49], [-1.66, -2.62, 25.77], [-1.63, -1.18, 26.67], [-1.72, -4.1, 26.64], [-2.12, -9.32, 7.36], [-6.99, 4.08, 7.36], [-2.9, 0.0, 8.47], [-7.06, 2.62, 8.22], [-3.48, -8.2, 9.18], [-5.64, 2.97, 9.19], [-4.43, 0.42, 9.93], [-4.69, -5.65, 9.94], [-4.96, -7.86, 10.79], [-5.8, -0.0, 10.85], [-6.0, 1.4, 11.77], [-3.1, -6.65, 11.76], [-6.0, -6.65, 12.39], [-3.1, 1.41, 12.38], [-7.06, 2.62, 13.31], [-2.9, 0.0, 13.31], [-7.58, -5.67, 14.24], [-1.54, 0.43, 14.24], [-3.59, -7.43, 14.84], [-5.52, 2.19, 14.84], [-5.81, 0.0, 15.77], [-4.96, -7.86, 15.77], [-5.16, -6.44, 16.7], [-3.95, 1.2, 16.7], [-1.85, -9.28, 17.3], [-7.26, 4.04, 17.3], [-2.9, 0.0, 18.23], [-7.06, 2.62, 18.23], [-3.42, -8.29, 19.15], [-5.69, 3.05, 19.15], [-4.44, 0.43, 19.76], [-4.67, -5.67, 19.76], [-4.15, 2.62, 20.68], [-5.81, 0.0, 20.68], [-6.0, 1.4, 21.63], [-3.1, -6.65, 21.63], [-6.01, -6.65, 22.26], [-3.1, 1.41, 22.25], [-7.06, 2.62, 23.19], [-2.9, 0.0, 23.17], [-7.6, -5.66, 24.09], [-1.52, 0.42, 24.09], [-3.55, -7.51, 24.81], [-5.56, 2.27, 24.83], [-5.8, -0.01, 25.54], [-4.95, -7.86, 25.78], [-4.9, -6.38, 26.65], [-4.18, 1.18, 26.67], [-4.62, -4.08, 7.36], [-1.98, -6.4, 7.36], [-6.21, -5.24, 8.47], [-2.05, -7.86, 8.22], [-5.98, -2.96, 9.18], [-0.64, -7.51, 9.19], [-7.73, -4.82, 9.93], [-7.19, -0.41, 9.94], [-7.46, -2.62, 10.79], [-9.11, -5.24, 10.85], [-1.0, -9.08, 11.77], [-5.6, -1.41, 11.76], [-8.51, -1.41, 12.39], [-6.41, -3.83, 12.38], [-2.05, -7.86, 13.31], [-6.21, -5.24, 13.31], [-1.77, -5.67, 14.24], [-4.84, -4.81, 14.24], [-6.09, -2.19, 14.84], [-8.83, -3.05, 14.84], [-9.11, -5.24, 15.77], [-7.46, -2.62, 15.77], [-7.66, -1.2, 16.7], [-7.26, -4.04, 16.7], [-4.36, -4.04, 17.3], [-2.25, -6.44, 17.3], [-6.21, -5.24, 18.23], [-2.05, -7.86, 18.23], [-5.92, -3.05, 19.15], [-0.69, -7.43, 19.15], [-7.74, -4.81, 19.76], [-7.17, -0.43, 19.76], [-7.46, -2.62, 20.68], [-9.11, -5.24, 20.68], [-1.0, -9.07, 21.63], [-5.61, -1.41, 21.62], [-8.49, -1.41, 22.26], [-6.42, -3.83, 22.26], [-2.05, -7.86, 23.18], [-6.22, -5.24, 23.17], [-1.78, -5.67, 24.07], [-4.84, -4.8, 24.08], [-6.04, -2.26, 24.83], [-8.87, -2.97, 24.83], [-0.02, 0.0, 25.54], [-7.46, -2.62, 25.78], [-7.44, -1.16, 26.66], [-7.48, -4.08, 26.66], [-0.88, -1.35, 43.04], [-7.12, 2.56, 41.27], [-2.11, -3.32, 41.13], [-8.35, 0.59, 39.29], [-0.87, -1.37, 37.84], [-7.11, 2.56, 35.96], [-2.11, -3.33, 35.85], [-8.35, 0.6, 33.97], [-0.95, -1.35, 32.64], [-7.09, 2.57, 30.75], [-2.12, -3.29, 30.52], [-8.35, 0.63, 28.78], [-5.03, 1.27, 43.04], [-2.96, -0.06, 41.27], [-6.26, -0.7, 41.13], [-4.2, -2.03, 39.29], [-5.03, 1.25, 37.84], [-2.95, -0.06, 35.96], [-6.27, -0.71, 35.85], [-4.19, -2.02, 33.97], [-4.94, 1.23, 32.63], [-2.94, -0.05, 30.65], [-6.3, -0.67, 30.62], [-4.26, -1.95, 28.79], [-3.36, -5.28, 43.04], [-1.29, -6.61, 41.27], [-4.59, -7.25, 41.13], [-2.52, -8.58, 39.29], [-3.35, -5.3, 37.84], [-1.28, -6.61, 35.96], [-4.59, -7.26, 35.85], [-2.52, -8.57, 33.97], [-3.36, -5.3, 32.49], [-1.23, -6.64, 30.66], [-4.6, -7.29, 30.51], [-2.47, -8.61, 28.79], [-7.51, -2.66, 43.04], [-5.44, -3.99, 41.27], [-8.74, -4.63, 41.13], [-6.68, -5.96, 39.29], [-7.51, -2.68, 37.84], [-5.43, -3.99, 35.96], [-8.75, -4.64, 35.85], [-6.67, -5.95, 33.97], [-7.5, -2.69, 32.65], [-5.45, -3.95, 30.65], [-8.74, -4.67, 30.62], [-6.68, -5.94, 28.78]], "relaxed_positions_A": [[-7.12, 1.16, 7.36], [-4.49, -1.16, 7.36], [-0.4, -5.24, 8.47], [-4.55, -2.62, 8.22], [-8.48, 2.28, 9.18], [-3.14, -2.27, 9.19], [-1.92, -4.82, 9.93], [-1.38, -0.41, 9.94], [-1.65, -2.62, 10.79], [-3.3, -5.24, 10.85], [-3.5, -3.84, 11.77], [-8.1, 3.83, 11.76], [-2.7, -1.41, 12.39], [-0.6, -3.83, 12.38], [-4.56, -2.62, 13.31], [-0.4, -5.24, 13.31], [-4.27, -0.43, 14.24], [-7.34, 0.43, 14.24], [-0.28, -2.19, 14.84], [-3.02, -3.05, 14.84], [-3.3, -5.24, 15.77], [-1.65, -2.62, 15.77], [-1.85, -1.2, 16.7], [-1.45, -4.04, 16.7], [-6.86, 1.2, 17.3], [-4.75, -1.2, 17.3], [-8.71, 0.0, 18.23], [-4.56, -2.62, 18.23], [-8.42, 2.19, 19.15], [-3.19, -2.19, 19.15], [-1.94, -4.81, 19.76], [-1.37, -0.43, 19.76], [-1.65, -2.62, 20.68], [-3.3, -5.24, 20.68], [-3.49, -3.82, 21.61], [-8.12, 3.82, 21.62], [-2.71, -1.41, 22.2], [-0.59, -3.83, 22.22], [-4.56, -2.62, 23.15], [-8.7, -0.0, 23.13], [-4.29, -0.42, 24.04], [-7.32, 0.43, 24.05], [-0.24, -2.27, 24.76], [-3.06, -2.96, 24.71], [-3.31, -5.24, 25.45], [-1.67, -2.61, 25.69], [-1.62, -1.17, 26.57], [-1.75, -4.09, 26.55], [-2.12, -9.32, 7.36], [-6.99, 4.08, 7.36], [-2.9, 0.0, 8.47], [-7.06, 2.62, 8.22], [-3.48, -8.2, 9.18], [-5.64, 2.97, 9.19], [-4.43, 0.42, 9.93], [-4.69, -5.65, 9.94], [-4.96, -7.86, 10.79], [-5.8, -0.0, 10.85], [-6.0, 1.4, 11.77], [-3.1, -6.65, 11.76], [-6.0, -6.65, 12.39], [-3.1, 1.41, 12.38], [-7.06, 2.62, 13.31], [-2.9, 0.0, 13.31], [-7.58, -5.67, 14.24], [-1.54, 0.43, 14.24], [-3.59, -7.43, 14.84], [-5.52, 2.19, 14.84], [-5.81, 0.0, 15.77], [-4.96, -7.86, 15.77], [-5.16, -6.44, 16.7], [-3.95, 1.2, 16.7], [-1.85, -9.28, 17.3], [-7.26, 4.04, 17.3], [-2.9, 0.0, 18.23], [-7.06, 2.62, 18.23], [-3.42, -8.29, 19.15], [-5.69, 3.05, 19.15], [-4.44, 0.43, 19.76], [-4.67, -5.67, 19.76], [-4.15, 2.62, 20.68], [-5.81, 0.0, 20.68], [-5.99, 1.42, 21.62], [-3.12, -6.66, 21.61], [-6.02, -6.65, 22.22], [-3.09, 1.41, 22.2], [-7.06, 2.62, 23.17], [-2.9, -0.0, 23.13], [-7.6, -5.67, 24.05], [-1.52, 0.42, 24.04], [-3.55, -7.51, 24.71], [-5.57, 2.27, 24.75], [-5.8, -0.01, 25.5], [-4.95, -7.87, 25.69], [-4.87, -6.39, 26.55], [-4.2, 1.16, 26.57], [-4.62, -4.08, 7.36], [-1.98, -6.4, 7.36], [-6.21, -5.24, 8.47], [-2.05, -7.86, 8.22], [-5.98, -2.96, 9.18], [-0.64, -7.51, 9.19], [-7.73, -4.82, 9.93], [-7.19, -0.41, 9.94], [-7.46, -2.62, 10.79], [-9.11, -5.24, 10.85], [-1.0, -9.08, 11.77], [-5.6, -1.41, 11.76], [-8.51, -1.41, 12.39], [-6.41, -3.83, 12.38], [-2.05, -7.86, 13.31], [-6.21, -5.24, 13.31], [-1.77, -5.67, 14.24], [-4.84, -4.81, 14.24], [-6.09, -2.19, 14.84], [-8.83, -3.05, 14.84], [-9.11, -5.24, 15.77], [-7.46, -2.62, 15.77], [-7.66, -1.2, 16.7], [-7.26, -4.04, 16.7], [-4.36, -4.04, 17.3], [-2.25, -6.44, 17.3], [-6.21, -5.24, 18.23], [-2.05, -7.86, 18.23], [-5.92, -3.05, 19.15], [-0.69, -7.43, 19.15], [-7.74, -4.81, 19.76], [-7.17, -0.43, 19.76], [-7.46, -2.62, 20.68], [-9.11, -5.24, 20.68], [-0.99, -9.06, 21.61], [-5.62, -1.42, 21.61], [-8.5, -1.41, 22.21], [-6.41, -3.83, 22.21], [-2.05, -7.86, 23.15], [-6.22, -5.24, 23.13], [-1.78, -5.68, 24.03], [-4.83, -4.8, 24.03], [-6.04, -2.25, 24.73], [-8.88, -2.99, 24.74], [-0.01, 0.01, 25.5], [-7.46, -2.62, 25.69], [-7.43, -1.16, 26.56], [-7.49, -4.08, 26.56], [-0.88, -1.35, 43.06], [-7.11, 2.57, 41.29], [-2.11, -3.32, 41.15], [-8.35, 0.6, 39.3], [-0.87, -1.36, 37.86], [-7.1, 2.56, 35.98], [-2.11, -3.33, 35.87], [-8.34, 0.6, 33.99], [-0.98, -1.35, 32.59], [-7.1, 2.57, 30.85], [-2.1, -3.29, 30.45], [-8.23, 0.68, 28.75], [-5.03, 1.27, 43.06], [-2.96, -0.05, 41.29], [-6.26, -0.7, 41.15], [-4.19, -2.02, 39.3], [-5.02, 1.26, 37.86], [-2.95, -0.06, 35.98], [-6.26, -0.71, 35.87], [-4.19, -2.02, 33.99], [-4.91, 1.24, 32.58], [-2.94, -0.05, 30.56], [-6.26, -0.68, 30.61], [-4.26, -1.97, 28.67], [-3.35, -5.28, 43.06], [-1.28, -6.6, 41.29], [-4.58, -7.25, 41.15], [-2.52, -8.57, 39.3], [-3.35, -5.29, 37.86], [-1.27, -6.61, 35.98], [-4.59, -7.26, 35.87], [-2.51, -8.57, 33.99], [-3.36, -5.3, 32.39], [-1.22, -6.62, 30.58], [-4.6, -7.3, 30.43], [-2.42, -8.61, 28.67], [-7.51, -2.66, 43.06], [-5.44, -3.98, 41.29], [-8.74, -4.63, 41.15], [-6.67, -5.95, 39.3], [-7.5, -2.67, 37.86], [-5.43, -3.99, 35.98], [-8.74, -4.64, 35.87], [-6.67, -5.95, 33.99], [-7.49, -2.68, 32.57], [-5.48, -3.96, 30.56], [-8.75, -4.67, 30.61], [-6.79, -6.02, 28.74]], "largest_force_eV_per_A": 0.043}, "notes_on_the_results": {"warnings": ["The Fermi level has reached r²SCAN's own conduction band, whose carriers hold it back, so the barriers are less sure. The edges are read just behind the relaxed atoms.", "The calculated cell of InBi differs in shape from its measured one by over 5%, so the fit and the strains may not be the real crystal's."]}, "run_times": ["structure search with the learned potential PET-MAD and D3 (192 atoms): 420 s on 16 vCPUs (AMD EPYC).", "r²SCAN+rVV10 potentials and edges of a bulk crystal in our DFT code (12 atoms): 6 s on 16 vCPUs (AMD EPYC).", "HSE06 band edges of a bulk crystal in our DFT code (12 atoms): 53 s on 16 vCPUs (AMD EPYC).", "r²SCAN+rVV10 relaxation of a slab in our DFT code, 2 runs (144 to 192 atoms): 557 to 6,657 s each on 16 vCPUs (AMD EPYC, Intel Xeon).", "r²SCAN+rVV10 single point of a slab in our DFT code (192 atoms): 1,406 s on 60 vCPUs (AMD EPYC).", "r²SCAN+rVV10 single point of a slab in our DFT code (144 atoms): 1,328 s on 16 vCPUs (Intel Xeon).", "r²SCAN+rVV10 relaxation of a slab in our DFT code (48 atoms): 47 s on 16 vCPUs (Intel Xeon).", "r²SCAN+rVV10 single point of a slab in our DFT code (48 atoms): 56 s on 16 vCPUs (AMD EPYC)."]}